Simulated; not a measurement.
{"formula": "SmZnGa", "space_group": "P6_3/mmc", "property": "plasma frequency and Fermi velocity", "method": {"name": "r²SCAN", "program": "Our DFT code and BoltzTraP2 26.3.1", "known_error": "In our tests on 28 metals, its plasma frequencies missed the measured ones by 13% in the median and were mostly too high, most of all in the magnets Fe and FeSn, at 1.7 and 2.6 times the measured."}, "notes": ["BoltzTraP2 interpolated the bands from 336 irreducible k-points. The sums over the Fermi surface are at 300 K, without spin–orbit coupling. The plasma frequency is Drude's, unscreened. All electrons are taken to have one mean free path λ, which isn't calculated. Correlations that make electrons heavier are left out.", "The remaining notes are on the crystal's structure and ground state.", "A real form can lie above another if it is made at high pressure or temperature. DFT can also misrank two forms, as r²SCAN puts rutile above anatase, and hcp Co above bcc.", "Sm is calculated as trivalent, with its 4f electrons held in the core, so their moment and levels are left out. Its PAW file is pslibrary's, regenerated with an added f projector that was set by agreement with VASP."], "caution": "The crystal's structure or ground state is in some doubt; see the notes after the results.", "values": {"plasma_frequency_eV": 3.52, "rms_fermi_velocity_1e5_m_per_s": 4.98, "resistivity_times_mean_free_path_1e-16_ohm_m2": 23.4, "lowest_plasma_frequency_eV": 2.25, "highest_plasma_frequency_eV": 4.01, "resistivity_times_mean_free_path_along_best_axis_1e-16_ohm_m2": 19.9, "resistivity_times_mean_free_path_along_worst_axis_1e-16_ohm_m2": 36.5}, "structure": {"cell": {"a": 4.395, "c": 7.563}, "sites": [["Sm", "2a", 0, 0, 0], ["Zn", "2c", "1/3", "2/3", 0.25], ["Ga", "2d", "1/3", "2/3", 0.75]], "relaxed_in": "r²SCAN", "starting_structure": "a calculated one from the Materials Project"}, "ground_state": {"method": "r²SCAN", "program": "our DFT code", "energy_above_hull_meV_per_atom": 23, "magnetic_order_without_4f_moments": "none"}, "notes_on_the_results": {"notes": ["The plasma frequency is 4.01 eV in the ab plane and 2.25 along c, with a root mean square of 3.52. On their own k-mesh, these sums have 0.40 states per eV and atom at the Fermi level.", "The resistivity times λ is 19.9 × 10⁻¹⁶ Ω m² in the ab plane and 36.5 along c, with a harmonic mean of 23.4.", "The remaining notes are on the crystal's structure and ground state.", "The crystal lies 23 meV per atom above another structure of this formula, one built by analogy with a form of ErZnGa, in space group P6_3mc."]}, "run_times": {"this_property": ["Our DFT code, r²SCAN single point with band energies, 2 runs (6 atoms, 486 k-points): 12 s (bands at 64 k-points) and 13 s (bands at 135 k-points) on 4 vCPUs (AMD EPYC).", "Our DFT code, r²SCAN single point with band energies, 3 runs (6 atoms, 486 k-points): from 7 s (bands at 336 k-points) to 11 s (bands at 320 k-points) on 16 vCPUs (AMD EPYC), summing to 26 s.", "BoltzTraP2, band interpolation and Boltzmann transport, 3 runs (6 atoms, 6 bands): from 7 s (135 irreducible k-points) to 8 s (336 irreducible k-points) on 4 vCPUs (AMD EPYC), summing to 23 s.", "Together these used 10 vCPU-minutes."]}}